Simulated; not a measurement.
{"formula": "RhPdGe2", "space_group": "Pmn2_1", "property": "Bader charges", "method": {"name": "r²SCAN, with Bader's analysis of the density", "program": "our DFT code", "known_error": "In our tests on over 100 crystals, our DFT code's and VASP's mean charges of an element differed by 0.01 e in the median, and by about 0.3 e at most, in perchlorates, where our DFT code's match a calculation with all the electrons."}, "notes": ["A Bader charge is not an oxidation state: in a salt it's usually smaller, and in an alloy it also counts how the atoms share the space.", "Our own script averages the atoms' charges, and gives any maximum of the density on a bond between two like atoms of a non-metal or metalloid to those atoms.", "Electrons between the atoms, as in an electride, count as an atom's unless the density has a maximum there."], "values": {"mean_charges_e": {"Rh": -0.42, "Pd": -0.38, "Ge": 0.4}, "mean_basin_volumes_Å3": {"Rh": 16.9, "Pd": 16.6, "Ge": 14.4}}, "structure": {"cell": {"a": 3.504, "b": 5.638, "c": 6.296}, "sites": [["Rh", "2a", 0, 0.2487, 0], ["Pd", "2a", 0, 0.7457, 0.1084], ["Ge", "2a", 0, 0.0574, 0.3782], ["Ge", "2a", 0, 0.5665, 0.7266]], "relaxed_in": "r²SCAN", "starting_structure": "a calculated one from the Open Quantum Materials Database"}, "ground_state": {"method": "r²SCAN", "program": "our DFT code", "energy_above_hull_meV_per_atom": 9, "magnetic_order": "none"}, "notes_on_the_results": {"notes": ["The remaining notes are on the crystal's structure and ground state.", "The crystal lies 9 meV per atom above another structure of this formula, one from OQMD in space group Pmc2_1."]}, "run_times": {"this_property": ["Our DFT code, r²SCAN single point with Bader charges (8 atoms, 672 k-points): 49 s on 4 vCPUs (AMD EPYC)."]}}